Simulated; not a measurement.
{"formula": "AgMoO2(PO4)", "space_group": "P2_1/c", "property": "point defect", "of": {"defect": "interstitial H"}, "method": {"name": "HSE06 supercell at one k-point, with the atoms held where r²SCAN left them after a search in PBEsol, and corrected for its size", "program": "VASP 6.6.1, with our DFT code for the band gap and the permittivities, and pydefect 0.10.1 for the correction"}, "notes": ["Charges from +1 to −1 were calculated, in a supercell of 144 atoms whose images lie 12.7 Å apart. There, at one mean-value k-point, away from Γ, VASP relaxed twelve defect structures with PBEsol, and then, with r²SCAN, the best at each charge that the defect held. A relaxation stops, often at its first step in the second functional, once it is predicted to gain under 4 meV more in the first or 8 meV in the second, and that gain is counted. One that runs out of steps may have up to 50 meV left. The size correction (after Kumagai and Oba) uses a static permittivity of 12.9 to 18.3 by axis.", "Only its likeliest places were calculated, so a lower one may have been missed. Only the nearest neighbours are listed, so longer bonds may be left out.", "In such a compound of Mo, HSE06's gap may be too wide as well as too narrow, and the levels' depths err with it.", "The remaining notes are on the crystal's structure and ground state.", "r²SCAN puts Cu's and Ag's filled d levels too high, so such a compound's gap is typically 0.8 to 1.5 eV too narrow, and can close."], "caution": "Some of these results are doubtful; see the notes after them.", "structure": {"cell": {"a": 6.346, "b": 11.924, "c": 13.408, "beta": 115.66}, "sites": [["Ag", "4e", 0.0829, 0.213, 0.1255], ["Ag", "4e", 0.3725, 0.7019, 0.8587], ["Mo", "4e", 0.1438, 0.1014, 0.8851], ["Mo", "4e", 0.3759, 0.6019, 0.1311], ["P", "4e", 0.1897, 0.1129, 0.4356], ["P", "4e", 0.3663, 0.5414, 0.6233], ["O", "4e", 0.0373, 0.1644, 0.7556], ["O", "4e", 0.0626, 0.5683, 0.1208], ["O", "4e", 0.1072, 0.9613, 0.8581], ["O", "4e", 0.1492, 0.6164, 0.5959], ["O", "4e", 0.1957, 0.2374, 0.4656], ["O", "4e", 0.2741, 0.6752, 0.0078], ["O", "4e", 0.2918, 0.0704, 0.0624], ["O", "4e", 0.2955, 0.096, 0.3526], ["O", "4e", 0.3342, 0.0509, 0.5429], ["O", "4e", 0.444, 0.7037, 0.2316], ["O", "4e", 0.4765, 0.1083, 0.9174], ["O", "4e", 0.4961, 0.5248, 0.7476]], "relaxed_in": "r²SCAN", "starting_structure": "a calculated one from the Materials Project"}, "values": {"host_band_gap_eV": 3.35, "stable_charges": [1, 0], "further_charges_may_be_stable": true, "transition_levels": [{"charges": "+1/0", "above_valence_band_eV": 2.08, "below_conduction_band_eV": 1.27}]}, "ground_state": {"method": "r²SCAN", "program": "our DFT code", "energy_above_hull_meV_per_atom": 0, "magnetic_order": "none"}, "notes_on_the_results": {"notes": ["VASP then ran HSE06 on two of the defect's structures and on the perfect cell, with the atoms held. Those are the states that were stable in r²SCAN or might become so, and the hybrid hasn't tested any other charge. The valence-band top is the perfect cell's highest level, moved by r²SCAN's step from its k-point to the true top, and the gap of 3.4 eV is HSE06's by our DFT code.", "As the Fermi level rises through the gap, the defect's charge goes from +1 to 0. (+1/0) lies 2.08 eV above the valence-band top and 1.27 eV below the conduction-band bottom. No negative state was found to be stable in the gap (but no starting structure put a second electron into the first one's distortion).", "Counting from the valence-band top, the study from r²SCAN's energies, in the same gap, has (+1/0) at 2.00 eV. That study's energy at a charge of 0 isn't plain r²SCAN's, whose self-interaction tends to spread a carrier. The trapped electron's energy is taken from its orbital, as calculated in the same structure without that carrier.", "At a charge of +1, it has 1 O at 1.03 Å. At a charge of 0, with one unpaired electron and 83% of the atoms' spin on one Mo, it has 1 O at 0.99 Å.", "At a charge of 0, HSE06 leaves a force of 1.4 eV/Å, net of any in the perfect cell, on an atom, so that state might gain up to some tenths of an eV by relaxing. With self-interaction taken out, the study in r²SCAN traps an electron 1.35 eV from the conduction-band bottom, at a charge of 0. Methods can differ by half an eV or more on such a carrier, even on one structure."], "on_the_method": {"known_error": "This sort of defect wasn't checked systematically, but donors' levels deeper than 0.1 eV were 0.3 eV from measured ones on average, and anion vacancies' 0.5 eV."}}, "run_times": {"this_property": ["Our DFT code, r²SCAN single point (72 atoms, 12 k-points): 20 s on 16 vCPUs (Intel Xeon).", "Our DFT code, HSE06 single point with band energies (72 atoms, 6 k-points, bands at 1 k-point): 4.4 min on 32 vCPUs (Intel Xeon).", "Our DFT code, r²SCAN single point with band energies (72 atoms, 24 k-points, bands at 4 k-points): 16 s on 16 vCPUs (AMD EPYC).", "Our DFT code, r²SCAN DFPT Γ-point phonons, permittivity and Born charges with their ground state (72 atoms, 20 k-points, further k-points of its own for the field's response): 19 min on 16 vCPUs (Intel Xeon).", "pydefect, finite-size charge corrections, 18 runs: 2 to 3 s each on 4 vCPUs, summing to 42 s.", "Its runs, timed or not, include those on the perfect crystal, and the semilocal search for the defect's structures."]}}